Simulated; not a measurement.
{"property": "how strain changes a hop's barrier", "host": "rock-salt MgO", "formula": "MgO", "defect": "an interstitial In", "symbol": "In_i", "method": "Plane-wave PAW DFT, in a supercell of 160 sites with one k-point away from Γ, Gaussian smearing of 0.01 eV and no symmetry, at 0 K and without vibrations, dispersion or spin–orbit coupling. The starts are the lowest form and the highest saddle of the lowest path for long-range travel that a search with elastic bands had found in r²SCAN, without strain and with an older build. r²SCAN relaxed the atoms to 0.005 eV/Å without strain, and to 0.01 at each strain of the series. The saddle, to twice those forces, came from a minimum-mode search that tested its curvature and order once but not its ends, and was mostly followed by relaxations across that mode and our own Newton steps along it. HSE06 and PBEsol each moved the atoms again, without strain. Each method has its own lattice and elastic constants, and its cutoff's middle is 570 eV in r²SCAN, 510 eV in HSE06 and 510 eV in PBEsol. Each relaxed cell was searched for lower electronic states. A strained one starts from the unstrained structure and magnetic order, so another form may come lower under strain. Dipoles come from the stress less the perfect supercell's, averaged over the defect's own symmetry. Charged formation energies have Kumagai and Oba's correction, with r²SCAN's static permittivity and its slope in the strain. Their dipoles take the band edge's own slope, in place of the program's estimated offset. A barrier is a plain difference of energies.", "known_error": "This kind missed its check against measurements. The main methods missed five measured migration volumes, all small, by 93% of their mean size on average. Only one was in a host with a gap, germanium, where r²SCAN has the right sign but over twice the size. No saddle's anisotropy was checked. A migration volume can depend on the supercell's size, mostly in oxides and Ge. In r²SCAN a larger supercell changed 13 of 77 migration volumes by over 10% and 0.5 Å³, with a median of 19% among those. Ten of them were among the 32 in oxides, and two among the five in Ge.", "definitions": "Strain and stress are positive in tension. The conventional cell's a lies along x and its b in the plane of x and y, and tensors are listed as xx, yy, zz, yz, xz and xy. The elastic dipole is minus the formation energy's slope in the strain, with the atoms' chemical potentials fixed. The relaxation volume is that energy's slope in the pressure, where 1 Å³ is 6.24 meV/GPa. It's the crystal's change of volume at a fixed number of sites. An atom's listed neighbours are only its nearest, and may leave out bonds that are over about a tenth longer. A charged defect's values depend on where its electrons go, and have the Fermi level tied to the valence band's top unless they name the conduction band. Where a strain splits either edge, dipoles and slopes take its mean. The barrier is the saddle's energy over the lowest form's, which needn't lie beside it, and leaves out the defect's formation. The migration dipole is the saddle's less the mean over the lowest form's orientations, and a positive migration volume means that pressure raises the barrier. Under biaxial strain the crystal is a film on the named plane with a free face, and under uniaxial stress a bar along the named direction with free sides, both by linear elasticity. Slopes are for the printed orientation under each equivalent plane or direction. The series takes at each sign the one that lowers the energy most, as if the defect could turn, and does so for the form and the saddle separately, so it gives the easiest copy of this hop, which needn't be enough for long-range travel. The barrier's slopes hold only while a strain splits the lowest form's orientations by less than kT.", "notes": ["Another saddle on the path lay within 0.15 eV of this one, and could become the highest under strain.", "This charge needn't be the stable one at a given Fermi level."], "host_crystal": {"space_group": "Fm-3m", "a_b_c_Å": {"r²SCAN": [4.204, 4.204, 4.204], "HSE06": [4.202, 4.202, 4.202], "PBEsol": [4.215, 4.215, 4.215]}, "volume_per_atom_Å3": {"r²SCAN": 9.29, "HSE06": 9.27, "PBEsol": 9.36}, "bulk_modulus_GPa": {"r²SCAN": 167, "HSE06": 167, "PBEsol": 157}, "elastic_constants_in_r²SCAN_GPa": {"C11": 310, "C12": 95, "C44": 157}, "band_gap_eV": {"r²SCAN": 5.69, "HSE06": 6.55, "PBEsol": 4.62}, "gap_under_pressure_meV_per_GPa": {"r²SCAN": 61.2, "HSE06": 64.5, "PBEsol": 61.0}}, "lowest_form": {"charge": 1, "net_spin_μB": 0, "structure_in_r²SCAN": {"point_group_within_0.1_Å": "3m", "in_words": "One In has 3 O at 2.08 Å, 1 Mg at 2.27 Å and 3 Mg at 2.66 to 2.67 Å, and lies 0.67 Å from a site of Mg, which in the perfect crystal has 6 neighbours at a mean 2.10 Å. One Mg lies between the sites, with 4 O at 1.88 to 1.99 Å, 1 In at 2.27 Å and 3 Mg at 2.29 Å. The host's other largest moves are Mg by 0.38 Å, Mg by 0.38 Å, Mg by 0.38 Å and O by 0.32 Å.", "nearest_atoms_Å": ["Mg 0.66 0.66 0.65", "In -0.66 -0.66 -0.65", "O -0.19 2.11 -0.20", "O -0.20 -0.19 2.10", "O 2.10 -0.20 -0.19", "O 1.80 1.81 1.80", "O -2.68 -0.32 -0.32", "O -0.31 -0.31 -2.68", "O -0.32 -2.69 -0.32", "Mg 2.08 -0.43 2.07", "Mg 2.08 2.08 -0.43", "Mg -0.43 2.08 2.08", "Mg -0.25 -2.52 -2.52", "Mg -2.52 -0.25 -2.52", "Mg -2.52 -2.52 -0.26"]}, "Bader_charges_and_volumes_in_r²SCAN": "In +0.58 e and 16.4 Å³; Mg +1.65 e and 4.0 Å³; the perfect host's Mg +1.74 e and 4.4 Å³; the perfect host's O -1.74 e and 14.1 Å³", "elastic_dipole_eV": {"r²SCAN": [39.9, 39.9, 39.9, 2.9, 2.9, 2.9], "HSE06": [39.6, 39.6, 39.6, 3.0, 3.0, 3.0], "PBEsol": [38.0, 38.0, 38.0, 2.4, 2.4, 2.4]}, "relaxation_volume_Å3": {"r²SCAN": 38.3, "HSE06": 38.0, "PBEsol": 38.7}, "relaxation_volume_with_the_Fermi_level_at_the_conduction_band_Å3": {"r²SCAN": 48.1, "HSE06": 48.4, "PBEsol": 48.4}}, "saddle": {"charge": 1, "net_spin_μB": 0, "structure_in_r²SCAN": {"point_group_within_0.1_Å": "mm2", "in_words": "One In has 2 O at 2.05 Å, 1 Mg at 2.28 Å, 2 O at 2.37 Å, 1 Mg at 2.67 Å and 4 Mg at 2.85 Å, and lies 0.52 Å from a site of Mg, which in the perfect crystal has 6 neighbours at a mean 2.10 Å. One Mg lies between the sites, with 2 O at 1.85 Å, 1 Mg at 2.11 Å, 2 O at 2.15 Å, 1 In at 2.28 Å and 4 Mg at 2.66 Å. One Mg has 2 O at 1.82 Å, 2 O at 2.02 Å, 1 Mg at 2.11 Å and 1 Mg at 2.40 Å, and lies 0.89 Å from a site of Mg, which in the perfect crystal has 6 neighbours at a mean 2.10 Å. The host's other largest moves are O by 0.38 Å, O by 0.37 Å, O by 0.33 Å and Mg by 0.31 Å.", "nearest_atoms_Å": ["In -1.56 0.00 1.58", "Mg 0.04 0.00 -0.04", "Mg 1.52 0.00 -1.53", "O 0.93 0.00 -3.25", "O 3.23 0.00 -0.92", "O -1.36 0.00 -1.25", "O 1.24 0.00 1.37", "O 0.88 1.79 -0.88", "O 0.88 -1.79 -0.88", "O -1.30 0.00 3.61", "O -3.59 0.00 1.27", "O -1.23 -2.32 1.22", "O -1.23 2.32 1.22", "Mg 3.21 0.00 -3.24", "Mg 0.94 2.12 1.28", "Mg -1.29 2.12 -0.95", "Mg -1.29 -2.12 -0.95", "Mg 0.94 -2.12 1.28", "Mg -3.45 0.00 3.47", "Mg -1.21 2.18 3.37"]}, "Bader_charges_and_volumes_in_r²SCAN": "In +0.64 e and 15.9 Å³; Mg +1.64 e and 4.3 Å³; Mg +1.69 e and 4.3 Å³", "elastic_dipole_eV": {"r²SCAN": [50.6, 28.2, 50.6, 0.0, -4.1, 0.0], "HSE06": [50.2, 28.3, 50.2, 0.0, -4.3, 0.0], "PBEsol": [48.3, 26.4, 48.3, 0.0, -3.7, 0.0]}, "relaxation_volume_Å3": {"r²SCAN": 41.4, "HSE06": 41.2, "PBEsol": 41.7}, "relaxation_volume_with_the_Fermi_level_at_the_conduction_band_Å3": {"r²SCAN": 51.2, "HSE06": 51.6, "PBEsol": 51.5}}, "hop": {"largest_moves_between_its_ends": "Mg by (0.0, -1.9, 0.0) Å", "barrier_eV": {"r²SCAN": 1.21, "HSE06": 1.17, "PBEsol": 1.09}, "migration_dipole_eV": {"r²SCAN": [10.7, -11.6, 10.7, 0.0, -4.1, 0.0], "HSE06": [10.7, -11.3, 10.7, 0.0, -4.3, 0.0], "PBEsol": [10.3, -11.6, 10.3, 0.0, -3.7, 0.0]}, "migration_volume_Å3": {"r²SCAN": 3.1, "HSE06": 3.2, "PBEsol": 3.1}, "slopes_of_the_barrier": {"meV_per_%_of_biaxial_strain": {"(0 0 1), (1 0 0)": {"r²SCAN": 75, "HSE06": 74, "PBEsol": 76}, "(0 1 0)": {"r²SCAN": -285, "HSE06": -285, "PBEsol": -278}}, "meV_per_%_of_strain_under_uniaxial_stress": {"[1 1 0], [1 -1 0], [0 1 1], [0 1 -1]": {"r²SCAN": 36, "HSE06": 35, "PBEsol": 36}, "[1 0 -1]": {"r²SCAN": -179, "HSE06": -181, "PBEsol": -170}, "[1 0 1]": {"r²SCAN": -92, "HSE06": -91, "PBEsol": -92}}}, "classical_rates_with_an_assumed_prefactor_of_1e13_per_s": {"at_400_°C": {"log10_of_hops_per_s": {"r²SCAN": 4.0, "HSE06": 4.3, "PBEsol": 4.9}, "factor_at_1_GPa_of_pressure": {"r²SCAN": 0.71, "HSE06": 0.71, "PBEsol": 0.72}, "range_of_the_methods_in_decades": 0.9}}}, "agreement_of_the_methods": "Each of the defect's volumes and slopes has 3 methods. Of the 10 that aren't close to zero, they agree on every sign, and their range is a median 1% of the largest size. With r²SCAN in a supercell of 350 sites with its own shape and k-point, the migration volume is 2.4 Å³ against 3.1, which differs by 8% of the host's volume per atom. Its dipole's components change by up to 1.2 eV and its principal values by 1.2, of at most 14.8. The barrier there is 1.16 eV against 1.21, a change of 4%.", "series_in_r²SCAN": {"hydrostatic_pressure": {"volume_change_%": [-1.5, 0.0, 1.5], "pressure_GPa": [2.58, 0.0, -2.42], "lowest_form": {"mean_distance_from_In_to_its_3_nearest_O_Å": [2.074, 2.083, 2.091]}, "saddle": {"mean_distance_from_In_to_its_2_nearest_O_Å": [2.044, 2.052, 2.06]}, "barrier_eV": [1.254, 1.206, 1.156]}, "biaxial_strain_on_(0 0 1)_unless_another_is_named": {"strain_%": [-2.0, -1.0, 0.0, 1.0, 2.0], "stress_GPa": [-7.88, -3.7, 0.0, 3.26, 6.12], "volume_change_per_unit_strain": 1.39, "lowest_form": {"mean_distance_from_In_to_its_3_nearest_O_Å": [2.07, 2.075, 2.083, 2.092, 2.103]}, "saddle": {"plane": ["(0 0 1)", "(0 0 1)", null, "(0 1 0)", "(0 1 0)"], "mean_distance_from_In_to_its_2_nearest_O_Å": [2.05, 2.052, 2.052, 2.071, 2.089]}, "barrier_eV": [1.015, 1.118, 1.206, 0.944, 0.724]}, "uniaxial_stress_along_[1 1 0]_unless_another_is_named": {"strain_%": [-1.0, 0.0, 1.0], "stress_GPa": [-3.4, 0.0, 3.19], "volume_change_per_unit_strain": 0.66, "lowest_form": {"direction": ["[1 -1 0]", null, "[1 1 0]"], "mean_distance_from_In_to_its_3_nearest_O_Å": [2.076, 2.083, 2.083]}, "saddle": {"direction": ["[1 1 0]", null, "[1 0 -1]"], "mean_distance_from_In_to_its_2_nearest_O_Å": [2.051, 2.052, 2.058]}, "barrier_eV": [1.203, 1.206, 1.065]}}, "run_times": ["r²SCAN relaxation and search for lower states of the perfect supercell, in the DFT code (160 atoms): 104 s on 8 vCPUs (AMD EPYC).", "r²SCAN relaxation and search for lower states, in the DFT code (161 atoms): 445 s on 8 vCPUs (Intel Xeon).", "r²SCAN relaxations and searches for lower states under strain of the perfect supercell, in the DFT code, 6 runs (160 atoms): 143 to 324 s each on 8 vCPUs (AMD EPYC).", "r²SCAN relaxations and searches for lower states under strain, in the DFT code (161 atoms): 920 s on 8 vCPUs (AMD EPYC).", "r²SCAN saddle search and search for lower states, in the DFT code (161 atoms): 1,714 s on 8 vCPUs (Intel Xeon).", "r²SCAN saddle searches and searches for lower states under strain, in the DFT code (161 atoms): 1,659 s on 8 vCPUs (AMD EPYC).", "HSE06 relaxation and search for lower states of the perfect supercell, in the DFT code (160 atoms): 27 s on one H100.", "HSE06 relaxation and search for lower states, in the DFT code (161 atoms): 41 s on one H100.", "HSE06 saddle search and search for lower states, in the DFT code (161 atoms): 27 s on one H100.", "PBEsol relaxation and search for lower states of the perfect supercell, in the DFT code (160 atoms): 60 s on 8 vCPUs (AMD EPYC).", "PBEsol relaxation and search for lower states, in the DFT code (161 atoms): 152 s on 8 vCPUs (AMD EPYC).", "PBEsol saddle search and search for lower states, in the DFT code (161 atoms): 104 s on 8 vCPUs (Intel Xeon).", "r²SCAN relaxation and search for lower states of the perfect supercell, in the DFT code (350 atoms): 237 s on 32 vCPUs (Intel Xeon).", "r²SCAN relaxation and search for lower states, in the DFT code (351 atoms): 192 s on 32 vCPUs (AMD EPYC).", "r²SCAN saddle search and search for lower states, in the DFT code (351 atoms): 217 s on 32 vCPUs (AMD EPYC)."]}